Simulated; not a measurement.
{"formula": "BaLa2Cr2TiO9", "space_group": "Cmmm", "property": "surface energy and band edges", "of": {"face": "(1 1 1)", "terminations": ["half a plane of LaCrO, with 2 O at 0.52 Å and BaTiO at 1.03 Å beneath it as cut", "half a plane of LaCrO, with 2 O at 0.54 Å and LaCrO at 1.08 Å beneath it as cut"]}, "method": {"name": "r²SCAN+U (U = 1 eV on Cr and 1.4 eV on Ti) on a slab", "program": "dft"}, "notes": ["The cut leaves half of one plane on each side, and a face that ends in a whole plane can have very different values.", "The cut breaks 19.2 La–O (2.57 to 2.83 Å), 8.7 Ba–O (2.79 to 2.83 Å), 7.8 Cr–O (1.95 to 1.98 Å) and 2.6 Ti–O (1.95 to 1.96 Å) bonds per nm², for the two new faces together.", "The slab's two sides differ, so its energy and stress are their means, and any pair of numbers is in the order of the terminations.", "With a U, the d or f electrons at a face may have several states, and no other was sought.", "The slab is bare and stoichiometric. A learned potential (PET-OMat) chose its cut.", "The remaining notes are on the crystal's structure and ground state.", "In our tests on oxides, the gap in r²SCAN with a U missed measured ones by 0.5 eV on average, and was about as often too wide as too narrow.", "r²SCAN+U can choose the wrong magnetic order, or give one to a crystal that really has none."], "caution": "Some of these results are doubtful; see the notes after them.", "values": {"mean_surface_energy_J_per_m2": null, "ionisation_energy_eV": null, "electron_affinity_eV": null}, "structure": {"cell": {"a": 5.571, "b": 16.546, "c": 3.916}, "sites": [["Ba", "2a", 0, 0, 0], ["La", "4i", 0, 0.329, 0], ["Cr", "4j", 0, 0.1672, 0.5], ["Ti", "2c", 0.5, 0, 0.5], ["O", "2b", 0.5, 0, 0], ["O", "4f", 0.25, 0.25, 0.5], ["O", "4i", 0, 0.1738, 0], ["O", "8q", 0.2375, 0.4135, 0.5]], "relaxed_in": "r²SCAN+U (U = 1 eV on Cr and 1.4 eV on Ti)", "starting_structure": "a calculated one from the Materials Project", "slab": {"atoms": 180, "thickness_A": 18.9, "surface_cell": {"a": 8.73, "b": 13.62, "gamma": 105.1}}}, "ground_state": {"method": "r²SCAN+U", "program": "dft", "energy_above_hull_meV_per_atom": 19, "magnetic_order": "antiferromagnetic"}, "notes_on_the_results": {"notes": ["As cut, the slab has an electric field inside, from a polar cut or from charge that passes between its sides, and it wasn't relaxed. Another termination of this face needn't have one. Such a field tilts a slab's levels, and makes its energy depend on its thickness. So its figures are unreliable, and none is given as a value."], "on_the_method": {"known_error": "None applies, since it gives no value."}}, "run_times": {"this_property": ["The learned potential PET-OMat, first guess at the structure, which DFT may not use (30 atoms): 11 s on 4 vCPUs (AMD EPYC).", "The learned potential PET-OMat, screening and relaxations of candidate slabs, 8 runs: from 11 s (at most 96 atoms) to 8.4 min (at most 200 atoms, 7 faces) on 16 vCPUs, summing to 25 min.", "r²SCAN+U single point, 26 runs (spin-polarised): from 13 s (30 atoms, 42 k-points) to 27 min (90 atoms, 100 k-points, cell with vacuum) on 16 vCPUs, summing to 2.1 h.", "r²SCAN+U single point, 5 runs (spin-polarised, cell with vacuum): from 21 min (150 atoms, 30 k-points) to 50 min (180 atoms, 28 k-points) on 32 vCPUs (AMD EPYC), summing to 2.7 h.", "r²SCAN+U relaxation in a fixed cell, 6 runs (spin-polarised, cell with vacuum): from 98 s (60 atoms, 6 k-points, 8 steps) to 12 min (180 atoms, 4 k-points, 8 steps) on 16 vCPUs (AMD EPYC), summing to 25 min.", "r²SCAN+U single point with band energies, 4 runs (spin-polarised): from 15 s (30 atoms, 36 k-points, bands at 1 k-point) to 19 min (180 atoms, 6 k-points, bands at 17 k-points, cell with vacuum) on 16 vCPUs (AMD EPYC), summing to 27 min.", "HSE06 single point with band energies (30 atoms, 36 k-points, bands at 1 k-point, spin-polarised): 91 s on 16 vCPUs (AMD EPYC).", "HSE06 single point, 3 runs (spin-polarised, cell with vacuum): from 2.7 min (60 atoms, 4 k-points) to 6.1 min (120 atoms, 2 k-points) on 16 vCPUs (AMD EPYC), summing to 12 min.", "Together these used 144 vCPU-hours.", "These runs were for 8 cuts of its faces together."]}}